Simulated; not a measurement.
{"formula": "C8H8HoNO9", "space_group": "P-1", "property": "refractive index and optical absorption", "method": {"name": "r²SCAN+rVV10 by independent particles, moved to HSE06's gap, without excitons, local fields, phonons or spin–orbit coupling", "program": "our DFT code"}, "notes": ["Local fields, which are strong in a molecule or a molecular ion, would lower the index most along its bonds, and can halve the birefringence, though they hardly changed a carbonate's. The 4f electrons of Ho are held in the core, so every transition from or to them is missing, and the real crystal can absorb light below these onsets.", "The onsets share the error of HSE06's gap. In our tests on six semiconductors with 4f electrons in the core, HSE06's gap was narrower than the measured one, mostly an edge of absorption, by 0.35 eV on average and by up to 0.6.", "Coordinates of k are in the reciprocal axes of the conventional cell.", "The remaining notes are on the crystal's structure and ground state.", "Ho is calculated as trivalent, with its 4f electrons held in the core, so their moment and levels are left out. Its PAW file is pslibrary's, regenerated with an added f projector that was set by agreement with VASP.", "The gap in r²SCAN+rVV10 is usually too narrow, but the 4f levels that are left out, above all Pr's and Tb's, can really lie inside a wide gap, and make the real one narrower still."], "values": {"refractive_index_at_long_wavelengths": 1.74, "electronic_permittivity": 3.03, "refractive_index_at_589_nm": 1.78, "refractive_index_at_589_nm_by_polarisation": {"at 33° from b": 1.59, "at 38° from a": 1.85, "nearly perpendicular to the ab plane": 1.9}, "birefringence_at_long_wavelengths": 0.274, "birefringence_at_589_nm": 0.313, "abbe_number": 22, "onset_of_direct_absorption_at_1_per_μm_eV": 3.85, "onset_above_band_gap_eV": 0.02, "onset_of_direct_absorption_at_10_per_μm_eV": 3.86, "direct_absorption_at_589_nm_per_μm": 0, "efficiency_of_an_ideal_solar_cell_0.5_μm_thick_by_direct_absorption_percent": 0.2}, "structure": {"cell": {"a": 7.67, "b": 7.867, "c": 9.34, "alpha": 110.76, "beta": 96.71, "gamma": 94.25}, "sites": [["N", "2i", 0.0023, 0.2005, 0.379], ["H", "2i", -0.0186, 0.635, 0.3903], ["H", "2i", 0.0156, 0.9671, 0.8512], ["H", "2i", 0.1169, 0.2766, 0.3728], ["H", "2i", 0.2842, 0.0474, 0.0998], ["H", "2i", 0.333, 0.948, 0.2159], ["H", "2i", 0.3367, 0.6727, 0.8779], ["H", "2i", 0.4162, 0.069, 0.5953], ["H", "2i", 0.4687, 0.7988, 0.8262], ["Ho", "2i", 0.3582, 0.5273, 0.1927], ["C", "2i", 0.0461, 0.5418, 0.9487], ["C", "2i", 0.057, 0.7503, 0.4846], ["C", "2i", 0.0755, 0.9394, 0.7476], ["C", "2i", 0.212, 0.8447, 0.4672], ["C", "2i", 0.2272, 0.0408, 0.7392], ["C", "2i", 0.2964, 0.992, 0.6012], ["C", "2i", 0.3074, 0.2033, 0.8794], ["C", "2i", 0.4216, 0.427, 0.4875], ["O", "2i", 0.0446, 0.4551, 0.1697], ["O", "2i", 0.2082, 0.5999, 0.9941], ["O", "2i", 0.2442, 0.2274, 1.003], ["O", "2i", 0.2714, 0.7984, 0.3354], ["O", "2i", 0.2993, 0.4081, 0.3768], ["O", "2i", 0.3804, 0.0048, 0.149], ["O", "2i", 0.4248, 0.341, 0.5754], ["O", "2i", 0.4203, 0.6723, 0.8058], ["O", "2i", 0.4278, 0.3148, 0.8704]], "relaxed_in": "r²SCAN+rVV10", "starting_structure": "a measured one from the Crystallography Open Database"}, "ground_state": {"method": "r²SCAN+rVV10", "program": "our DFT code", "energy_above_hull_meV_per_atom": 131, "magnetic_order_without_4f_moments": "none"}, "notes_on_the_results": {"notes": ["Every transition is moved up by 0.85 eV, which makes the least direct gap 3.85 eV, as in HSE06. That is also its band gap, to within 0.02 eV.", "The transition across r²SCAN+rVV10's least direct gap, at the zone-boundary point k = (0, 0.5, 0), is weak: its Kane energy 2|p|²/m is 0.29 eV, as a mean over polarisations. The first transition at that point whose mean Kane energy is 1 eV or more lies 0.99 eV higher. But absorption is strong just above that gap, so the transition across the least direct gap doesn't describe the edge.", "Some polarisation reaches 1 per μm at 3.85 eV, and at 4.56 eV all of them do, a spread of 0.71 eV. The first polarisation lies at 50° from a and the last at 48° from a, 74° apart. In between, the strongest absorption falls back to 0.55 per μm, at 4.02 eV.", "Up to 11 eV, the mean ε₂, smoothed, has 7 peaks, of which the lowest in energy and the most prominent are 1.2 at 4.3 eV, 2.4 at 4.8 eV, 2.5 at 6.9 eV and 2.0 at 9.1 eV."], "on_the_method": {"known_error": "We have no test with 4f electrons held in the core, and in our tests on 54 other crystals with direct gaps over 1.2 eV, it missed the refractive index measured below the gap by 3% on average."}}, "run_times": {"this_property": ["Our DFT code, HSE06 single point with band energies (54 atoms, 18 k-points, bands at 8 k-points): 5.6 min on 32 vCPUs (AMD EPYC).", "Our DFT code, r²SCAN+rVV10 single point with independent-particle optics, 2 runs (54 atoms, 36 k-points): 34 s (1 k-point for the optics, 85 empty bands) and 8.1 min (138 empty bands) on 16 vCPUs (AMD EPYC).", "Together these used 5.3 vCPU-hours."]}}